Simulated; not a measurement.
{"property": "capture of carriers at a defect's level", "host": "α-Al₂O₃", "formula": "Al2O3", "space_group": "R-3c", "defect": "La on a site of Al next to Zr on a site of Al", "symbol": "La_Al–Zr_Al", "level": "(0/-1)", "method": "Every value is calculated by DFT, and not measured, in our plane-wave PAW DFT code. Each is under its method's name: the screened hybrid HSE06; DD-r²SCAN, which is r²SCAN with a share of 1/ε∞ = 0.322 of unscreened exact exchange; the middle-range hybrid HISS; or plain r²SCAN, whose gap is too narrow. The cell has 190 sites, on r²SCAN's lattice, with one mean-value k-point and smooth cutoffs centred on 510 eV (HSE06 and HISS) and 540 eV (DD-r²SCAN and r²SCAN). Each charge's start came from a search of many sites, shapes and spins in r²SCAN and HSE06, on an earlier build. HSE06 relaxed those starts. To find two states that a downhill path joins, one charge's structure is then given the other charge and relaxed. Each method relaxed both states at those spins, and followed each along the line through the minima, with closed shells kept unpolarised. Lower electronic states were searched for at both minima's structures, and not at the other points. The points take a looser SCF tolerance than the default, which moved a test's energy by under 0.2 meV. Where the carrier leaves its orbital on the defect, the difference of the two curves is extended as a straight line. Levels have Kumagai and Oba's correction (Phys. Rev. B 89, 195205), and count from that method's own band edges. The ions beyond the cell are added, as a second vibration that a point charge displaces, to the relaxation energies, Huang–Rhys factors, light, barriers and cross-sections. Cross-sections follow Alkauskas, Yan and Van de Walle (Phys. Rev. B 90, 075202), on each method's anharmonic curves. All take HSE06's electron–phonon coupling with the bands within 26 meV of the edge, uncorrected for the cell's charge, and a point charge's Sommerfeld factor at HSE06's harmonic mean mass. That analysis is by our own code. There is no spin–orbit coupling, dispersion term, vibrational entropy or narrowing of the gap by vibrations.", "lab_check": {"result": "This kind missed most of the marks that were set before it was compared with measurements. Only its levels passed. The figures are HSE06's, mostly for Si, Ge and GaN, and no gate oxide or silicon nitride was checked.", "levels": "Passed in HSE06 and DD-r²SCAN, and missed in the other two. 55 of 57 were found, and missed by 0.13 eV on average (10% of the gap), and by up to 0.67. DD-r²SCAN's missed by 0.13, HISS's by 0.18 and r²SCAN's by 0.28. Differences within a host missed by 0.14 eV, which is 90% of their mean size, though those over 0.2 eV had the right sign in 93% of pairs. The only three in oxides (Ga₂O₃ and ZnO) were all about 0.4 eV too shallow (34 to 71% of their depth). HSE06's gaps of GaN and AlN are 8% too narrow, and the other hybrids' 5 to 16% too wide. Oxides' gaps may be further off.", "relaxation_energies": "Missed. 20 were too large by 0.17 eV on average (53% of the measured mean), as an offset and not a factor, and the other hybrids' were larger still. In GaN about 0.07 eV of that comes from how the measured ones are defined. Changes within a host were good to 28%, and those over 0.1 eV had the right sign in 96% of pairs. Ten phonon energies were 37% too low, largely as they leave out the ions beyond the cell.", "light": "Missed. All 16 energies were too low, by 0.45 eV on average (17%; DD-r²SCAN's missed by 12% and HISS's by 11%) and by up to 1.3 in ZnO, though changes over 0.2 eV within a host all had the right sign. Ten widths in GaN were within 11% on average, but their order was unreliable.", "cross_sections": "Missed badly. 30 of 44 got a value. The 16 that release under three times their relaxation energy were off by a median factor of 10, and by up to 10⁵. The other 14 were off by a median factor of about 6,000, and by up to 10¹⁰ or more, nearly all too low, as were all 7 at attractive centres.", "barriers": "Missed. The cross-sections' own had a value for only 11, which missed by 0.02 eV on average, or as much as their size. Of the 16 classical barriers on the curves, 8 were under 0.1 eV, and the rest were 0.12 to 2.3 eV. So a high barrier or a small cross-section here doesn't show that the real capture is slow."}, "known_error": "A random sample, of 69 levels of 25 defects, was repeated in HSE06 in a cell about twice as large, at one k-point. In gaps over 2 eV the levels moved by 0.3% of the gap on average, the relaxation energies by 1.5% of their mean and the barriers by 5% of theirs. In narrower gaps those were 1.3%, 7% and 27%, the last mostly in a few cases. Cross-sections typically moved under twofold, but at worst by over 10⁵ (in Ge). By the later, fuller set of those repeats, about one in nine distances between the minima, and one in seven Huang–Rhys factors, moved by 10% or more. Searching 26 crossings in all coordinates changed their barriers by about 20% of their mean, and lowered 5 by over 0.1 eV. In a small cell, VASP's HSE06 repeated 172 sums of the two relaxation energies to 0.3% of their mean in the wider gaps, and to 0.5% in the narrower. In one more it ended in another electronic state, and was 55% higher. A barrier that rests on an extended curve is rough. Searching 61 defects again, with three times the random moves, found a lower state at 7 of their 183 stable charges (4%).", "definitions": "Q is the mass-weighted distance along the straight line from the higher charge's minimum (x = 0) to the lower's (x = 1). A charge's relaxation energy is its energy at the other's structure above its own minimum. Its phonon energy is from the cell's curvature along Q about that minimum, and its Huang–Rhys factor counts the phonons in its relaxation. A barrier on the curves is the least classical energy at which the two states meet, with the carrier at its band's edge. Tunnelling or a crossing off the line can make a real activation energy far lower, and a repulsive centre's field adds to it. Marcus's is (released − λ)²/4λ, for the mean relaxation energy λ, where the two are within twofold. A capture is inverted if it releases more than the final charge's relaxation energy. Light's energies are vertical ones, between the level and that band's edge. They're given where they lie in the gap and both charges keep the carrier on the defect, and don't show that it glows. A width is at half height, for a Gaussian. It takes one vibration along the line for all those in the cell, and so is narrower than they would give wherever soft and stiff ones both take part. A cross-section is for direct capture by many phonons alone, into one final structure, and is the coefficient over √(3kT/m), with the density-of-states mass. It leaves out capture through excited or hydrogen-like states, other vibrations, Auger capture and light, so a real one can be far larger. The carrier is taken to be in its band, though many oxides trap holes by themselves. A host's atom between the sites, with an empty site beside it, has sometimes just swung aside by about 1 Å, with its bonds whole. A small v is a vacancy.", "notes_with_values_in_HSE06_unless_they_name_another_method": ["Some of these results are doubtful; see the notes after them."], "band_gap_eV": {"HSE06": 8.11, "DD-r²SCAN": 10.15, "HISS": 9.45, "r²SCAN": 7.15}, "level_above_valence_band_eV": {"HSE06": 6.9, "DD-r²SCAN": 7.98, "HISS": 7.63, "r²SCAN": 6.07}, "distance_between_the_minima_u½Å": {"HSE06": 2.37, "DD-r²SCAN": 2.34, "HISS": 2.37, "r²SCAN": 2.31}, "longest_move_of_an_atom_Å": {"HSE06": 0.15, "DD-r²SCAN": 0.15, "HISS": 0.15, "r²SCAN": 0.15}, "part_of_each_relaxation_energy_from_ions_beyond_the_cell_eV": 0.39, "states": [{"charge": 0, "net_spin_μB": 1, "structure_in_HSE06": "One La lies 0.52 Å from a 6-fold site of Al, with 9 O at 2.14 to 2.93 Å. One Zr lies on a 6-fold site of Al, with 6 O at 2.01 to 2.22 Å. Those two atoms are 2.97 Å apart.", "relaxation_energy_eV": {"HSE06": 1.2, "DD-r²SCAN": 1.24, "HISS": 1.24, "r²SCAN": 1.17}, "phonon_energy_meV": {"HSE06": 35, "DD-r²SCAN": 36, "HISS": 35, "r²SCAN": 35}, "Huang_Rhys_factor": {"HSE06": 27.0, "DD-r²SCAN": 27.0, "HISS": 27.0, "r²SCAN": 26.0}}, {"charge": -1, "net_spin_μB": 2, "structure_in_HSE06": "One La lies 0.40 Å from a 6-fold site of Al, with 8 O at 2.16 to 3.06 Å and 1 Zr at 2.79 Å. One Zr lies on a 6-fold site of Al, with 6 O at 2.08 to 2.24 Å. Those two atoms are 2.79 Å apart.", "relaxation_energy_eV": {"HSE06": 1.16, "DD-r²SCAN": 1.22, "HISS": 1.21, "r²SCAN": 1.14}, "phonon_energy_meV": {"HSE06": 34, "DD-r²SCAN": 36, "HISS": 36, "r²SCAN": 35}, "Huang_Rhys_factor": {"HSE06": 26.0, "DD-r²SCAN": 26.0, "HISS": 27.0, "r²SCAN": 25.0}}], "electron_capture": {"reaction": "La_Al–Zr_Al(0) + e⁻ → La_Al–Zr_Al(-1)", "centre": "neutral", "energy_released_eV": {"HSE06": 1.21, "DD-r²SCAN": 2.17, "HISS": 1.82, "r²SCAN": 1.08}, "barrier_on_the_curves_eV": {"HSE06": 0.0, "HISS": 0.08, "r²SCAN": 0.0}, "Marcus's_barrier_eV": {"HSE06": 0.0, "DD-r²SCAN": 0.18, "HISS": 0.07, "r²SCAN": 0.0}, "emitted_light_eV": {"HSE06": 0.05, "DD-r²SCAN": 0.95, "HISS": 0.61}, "its_width_at_0_K_eV": {"DD-r²SCAN": 0.62}, "absorbed_light_that_frees_the_carrier_eV": {"HSE06": 2.4, "DD-r²SCAN": 3.41, "HISS": 3.06, "r²SCAN": 2.25}, "direct_multiphonon_cross_section_at_300_K_cm²": {"HSE06": 1.9e-15, "DD-r²SCAN": 3.3e-17, "HISS": 3.3e-16, "r²SCAN": 1.7e-15}, "its_range_among_the_hybrids_in_decades": 1.8, "in_HSE06": {"coupling_eV_per_u½Å": 0.017, "coupling_taken_at": "La_Al–Zr_Al(-1)", "Sommerfeld_factor_at_300_K": 1.0, "coefficient_at_300_K_cm³_per_s": 3.5e-08, "cross_section_cm²": {"150 K": 2.8e-15, "450 K": 1.4e-15}, "its_activation_energy_near_300_K_eV": -0.02}}, "hole_capture": {"reaction": "La_Al–Zr_Al(-1) + h⁺ → La_Al–Zr_Al(0)", "centre": "attractive", "energy_released_eV": {"HSE06": 6.9, "DD-r²SCAN": 7.98, "HISS": 7.63, "r²SCAN": 6.07}, "barrier_rests_on_an_extended_curve_in": "HSE06, DD-r²SCAN, HISS and r²SCAN", "barrier_on_the_curves_eV": {"HSE06": "over 2.5", "DD-r²SCAN": "over 2.5", "HISS": "over 2.5", "r²SCAN": "over 2.5"}, "Marcus's_barrier_eV": {"HSE06": "over 2.5", "DD-r²SCAN": "over 2.5", "HISS": "over 2.5", "r²SCAN": "over 2.5"}, "emitted_light_eV": {"HSE06": 5.71, "DD-r²SCAN": 6.74, "HISS": 6.39, "r²SCAN": 4.9}, "its_width_at_0_K_eV": {"HSE06": 0.62, "DD-r²SCAN": 0.64, "HISS": 0.64, "r²SCAN": 0.62}, "absorbed_light_that_frees_the_carrier_eV": {"HSE06": 8.06, "DD-r²SCAN": 9.2, "HISS": 8.83}, "doubts_on_the_cross_section": "In HSE06 the capture releases over three times its relaxation energy, where one vibration gives far too little, and other routes usually take over. An attractive centre often captures much faster through its hydrogen-like states.", "direct_multiphonon_cross_section_at_300_K_cm²": {"HSE06": "under 1e-24", "DD-r²SCAN": "under 1e-24", "HISS": "under 1e-24", "r²SCAN": "under 1e-24"}, "in_HSE06": {"coupling_eV_per_u½Å": 0.037, "coupling_taken_at": "La_Al–Zr_Al(0)", "Sommerfeld_factor_at_300_K": 15.0}}, "agreement_between_methods": {"the_level_lies": {"in the gap's upper half": "HSE06, DD-r²SCAN, HISS and r²SCAN"}, "the_lower_barrier_on_the_curves_is": {"the electron's": "HSE06, DD-r²SCAN, HISS and r²SCAN"}, "the_electron's_capture_is": {"inverted": "HSE06, DD-r²SCAN and HISS", "not inverted": "r²SCAN"}, "the_hole's_capture_is": {"inverted": "HSE06, DD-r²SCAN, HISS and r²SCAN"}, "range_of_λ_among_the_hybrids_as_percent_of_its_mean": 4}, "atoms_in_HSE06": {"orbital_that_takes_the_carrier": "By Löwdin's projections at x = 0.5 and one k-point, which can make like atoms differ, it has 68% on Zr1 (mostly d) and 15% on La1 (mostly d), and 0% on the half of the atoms that is furthest from the defect.", "bonds_and_near_distances_that_change_most_Å_from_0_to_-1": ["La1–Zr1 2.97 → 2.79", "O11–La1 2.882 → 3.059", "O12–La1 2.935 → 3.070", "O10–La1 2.881 → 3.014", "O13–La1 3.110 → 3.207", "O2–Zr1 2.047 → 2.123", "O3–La1 2.475 → 2.399"], "columns": "atom | place at x = 0, in Å from the defect's middle | move to x = 1, in Å | moments at x = 0 and 1, in μB | Bader charges likewise", "nearest_atoms": ["La1 | 1.17 0.71 0.58 | -0.04 -0.07 -0.13 | 0.12 0.35 | 2.02 1.86", "Zr1 | -1.17 -0.71 -0.58 | 0.03 0.05 0.08 | 0.61 1.10 | 2.24 1.83", "O1 | -0.31 -2.38 -1.30 | -0.01 -0.04 0.01 | 0.02 0.05 | -1.63 -1.68", "O2 | -3.07 -0.50 -1.30 | 0.00 0.02 -0.04 | 0.04 0.06 | -1.65 -1.69", "O3 | -0.24 0.89 -1.45 | -0.01 0.05 -0.05 | 0.04 0.06 | -1.59 -1.62", "O4 | 0.10 -1.11 1.06 | 0.00 -0.01 0.10 | 0.03 0.05 | -1.58 -1.60", "O5 | 0.21 2.60 0.92 | 0.02 -0.02 0.01 | 0.00 0.01 | -1.63 -1.65", "O6 | 3.29 0.60 0.93 | -0.01 -0.01 0.01 | 0.01 0.01 | -1.64 -1.66", "O7 | -1.96 0.63 0.96 | -0.05 0.03 0.06 | 0.01 0.04 | -1.65 -1.67", "O8 | -2.04 -2.06 0.96 | 0.01 -0.01 0.04 | 0.01 0.02 | -1.66 -1.67", "O9 | 2.00 -0.60 -1.34 | 0.10 0.01 -0.07 | 0.00 0.03 | -1.67 -1.68", "O10 | -0.42 0.80 2.98 | -0.01 0.00 0.04 | 0.00 0.00 | -1.71 -1.72", "O11 | 2.08 2.05 2.96 | 0.01 0.00 0.03 | 0.00 0.00 | -1.71 -1.72", "O12 | 1.94 -0.76 3.00 | 0.01 -0.02 0.04 | 0.00 0.00 | -1.71 -1.72", "O13 | 2.63 3.44 0.90 | 0.00 0.01 0.00 | 0.00 0.00 | -1.72 -1.72"]}, "curves_in_HSE06": {"columns": "x | Q in u½Å | the cell's energy in eV above its own minimum, of La_Al–Zr_Al(0) | of La_Al–Zr_Al(-1). Brackets mark a point that the curve leaves out, as one charge's electrons are changing their state there or before it, and a dash one that wasn't obtained.", "points": ["-1.81 | -4.27 | 2.598 | –", "-1.32 | -3.13 | 1.399 | –", "-0.87 | -2.05 | 0.600 | (2.257)", "-0.42 | -0.99 | 0.140 | 1.501", "0.00 | 0.00 | 0.000 | 0.763", "0.25 | 0.59 | 0.050 | 0.434", "0.50 | 1.18 | 0.200 | 0.195", "0.75 | 1.77 | 0.450 | 0.049", "1.00 | 2.37 | 0.800 | 0.000", "1.42 | 3.37 | 1.610 | 0.145", "1.86 | 4.40 | (2.544) | 0.607", "2.30 | 5.43 | – | 1.406", "2.75 | 6.51 | – | 2.605"]}, "host_crystal": {"primitive_cell_Å": ["-4.7596 0.0000 0.0000", "2.3798 -4.1219 0.0000", "-2.3798 1.3740 4.3321"], "supercell_matrix": [[-2, -3, -1], [0, 2, -1], [3, 0, -1]], "nearest_image_Å": 12.7, "means_over_directions_in_r²SCAN": {"optical_permittivity": 3.1, "static_permittivity": 10.1, "mean_longitudinal_optical_phonon_meV": 108}, "masses_of_one_band_and_valley_in_HSE06": {"electron": {"density_of_states": 0.38, "harmonic_mean": 0.38}, "hole": {"density_of_states": 2.1, "harmonic_mean": 0.9}}}, "notes_on_the_results": {"notes_with_values_in_HSE06_unless_they_name_another_method": ["This La_Al–Zr_Al(0) lies 0.09 eV above the lowest that was found at that charge, and so is metastable. The level between the two charges' lowest states is at 6.99 eV from the valence band's edge."]}, "run_times": ["HSE06 relaxation and search for lower electronic states in our DFT code, 4 runs (190 atoms): 33 to 78 s each on one H100.", "HSE06 in our DFT code: both charges' relaxations, the points of both curves, and the searches for lower electronic states (190 atoms): 241 s on one H100.", "HSE06 relaxation of the perfect supercell, and band edges in the primitive cell, in our DFT code (190 atoms): 22 s on one H200.", "HSE06 electron–phonon couplings with the band edges in our DFT code (190 atoms): 147 s on one H100.", "DD-r²SCAN in our DFT code: both charges' relaxations, the points of both curves, and the searches for lower electronic states (190 atoms): 358 s on one H100.", "DD-r²SCAN relaxation of the perfect supercell, and band edges in the primitive cell, in our DFT code (190 atoms): 14 s on one H200.", "HISS in our DFT code: both charges' relaxations, the points of both curves, and the searches for lower electronic states (190 atoms): 424 s on one H100.", "HISS relaxation of the perfect supercell, and band edges in the primitive cell, in our DFT code (190 atoms): 28 s on one H200.", "r²SCAN in our DFT code: both charges' relaxations, the points of both curves, and the searches for lower electronic states (190 atoms): 836 s on 32 vCPUs (Intel Xeon 6975P-C).", "r²SCAN relaxation of the perfect supercell, and band edges in the primitive cell, in our DFT code (190 atoms): 12 s on 32 vCPUs (AMD EPYC)."]}